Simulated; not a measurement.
{"formula": "HfTiMoNi", "space_group": "P4mm", "property": "relaxed structure and formation energy", "method": {"name": "r²SCAN", "program": "dft", "known_error": "On alloys and other crystals with few anions or none in our tests, it missed measured formation enthalpies by 0.05 eV per atom and volumes by 1.5% on average. Its competing phases and elements may have used any of our builds. Put on one zero, their energies agreed within 0.13 meV per atom in nine of ten, but about one magnetic run in fifty ended in another state."}, "notes": ["A learned potential took the relaxation's first steps, and DFT finished it. No distortion of lower symmetry was looked for, except any that an order of spins or orbitals brings, so the crystal may be unstable against one.", "The values with spin–orbit coupling rest on a further run, with no atom moved. All the others leave it out.", "The hull is built from a list of measured and predicted phases of these elements, in the same method. Most of those were relaxed by a learned potential and then loosely by DFT, which in a few left the potential's cell as it was.", "In our tests the cohesive energies of 22 transition metals missed by 0.4 eV per atom on average, and a compound carries its elements' errors in proportion.", "The states at the Fermi level are averaged over about 0.1 eV.", "Our list of phases has no other structure of this formula, so none was compared."], "values": {"formation_energy_eV_per_atom": -0.238, "energy_above_hull_meV_per_atom": 71, "cohesive_energy_eV_per_atom": 5.57, "band_gap_eV": 0.0, "states_at_fermi_level_per_eV_per_atom": 0.79, "unenhanced_sommerfeld_coefficient_mJ_per_K2_per_mol_of_atoms": 1.86, "density_g_per_cm3": 10.0, "volume_Å3_per_atom": 15.81, "magnetic_order": "none", "formation_energy_with_spin_orbit_eV_per_atom": -0.241, "band_gap_with_spin_orbit_eV": 0.0, "states_at_fermi_level_with_spin_orbit_per_eV_per_atom": 0.8, "dimensions_of_bonding": 3, "is_polar": true, "nearest_neighbours_Å": {"Ti–Mo": 2.68, "Ti–Ni": 2.72, "Hf–Ni": 2.74}, "neighbours": {"Hf": "4 Ni at 2.74 Å, 4 Mo at 2.82 Å, 2 Ti at 3.07 and 3.13 Å and 4 Hf at 3.20 Å", "Ti": "4 Mo at 2.68 Å, 4 Ni at 2.72 Å, 2 Hf at 3.07 and 3.13 Å and 4 Ti at 3.20 Å", "Mo": "4 Ti at 2.68 Å, 4 Hf at 2.82 Å, 2 Ni at 2.96 and 3.24 Å and 4 Mo at 3.20 Å", "Ni": "4 Ti at 2.72 Å, 4 Hf at 2.74 Å, 2 Mo at 2.96 and 3.24 Å and 4 Ni at 3.20 Å"}, "lowest_mixture_of_other_formulas": [{"formula": "HfNi", "space_group": "Cmcm", "share_of_atoms": 0.5, "formation_energy_eV_per_atom": -0.5, "structure_is_from": "the Materials Project"}, {"formula": "Ti3Mo2", "space_group": "R-3m", "share_of_atoms": 0.312, "formation_energy_eV_per_atom": -0.101, "structure_is_by_analogy": true}, {"formula": "TiMo2", "space_group": "I4/mmm", "share_of_atoms": 0.188, "formation_energy_eV_per_atom": -0.147, "structure_is_from": "OQMD"}], "energy_above_that_mixture_meV_per_atom": 71}, "structure": {"cell": {"a": 3.196, "c": 6.195}, "sites": [["Hf", "1a", 0, 0, 0], ["Ti", "1a", 0, 0, 0.4952], ["Mo", "1b", 0.5, 0.5, 0.7269], ["Ni", "1b", 0.5, 0.5, 0.2497]], "relaxed_in": "r²SCAN", "before_relaxation": {"source": "a calculated one from the Alexandria database", "space_group": "P4mm", "cell": {"a": 3.214, "c": 6.224}, "sites": [["Hf", "1a", 0, 0, 0], ["Ti", "1a", 0, 0, 0.4958], ["Mo", "1b", 0.5, 0.5, 0.7276], ["Ni", "1b", 0.5, 0.5, 0.2507]]}}, "notes_on_the_results": {"notes": ["The formation energy is relative to hcp Hf, ω-Ti (lower in r²SCAN than its usual form), bcc Mo and ferromagnetic fcc Ni.", "No lower state came from starting with parallel or opposed spins."]}, "run_times": {"relaxation_and_ground_state": ["The learned potential PET-OMat, first guess at the structure, which DFT may not use (4 atoms): 12 s on 4 vCPUs (AMD EPYC).", "r²SCAN single point, 10 runs: from 8 s (4 atoms, 150 k-points, spin-polarised) to 51 s (8 atoms, 256 k-points, spin-polarised, light settings) on 4 vCPUs, summing to 3.8 min.", "r²SCAN relaxation (4 atoms, 576 k-points, 6 steps): 18 s on 4 vCPUs (Intel Xeon).", "r²SCAN relaxation (4 atoms, 3,388 k-points, 6 steps): 23 s on 16 vCPUs (Intel Xeon).", "r²SCAN single point with band energies (4 atoms, 720 k-points, bands at 306 k-points): 24 s on 4 vCPUs (AMD EPYC).", "r²SCAN single point with density of states (4 atoms, 2,250 k-points): 25 s on 4 vCPUs (Intel Xeon).", "r²SCAN+SOC single point with density of states (4 atoms, 2,250 k-points): 25 s on 16 vCPUs (Intel Xeon).", "Together these used 33 vCPU-minutes."]}}